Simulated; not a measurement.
{"reaction": "[Zr(OH)₂(H₂O)₆]²⁺ + C₆H₅NO₂ ⇌ [Zr(C₆H₄NO₂)(OH)(H₂O)₅]²⁺ + 2 H₂O", "what": "Exchange of hydroxide, oxide or water for C₆H₅NO₂, to give Zr(IV) with 1 × picolinate, at a net charge of +2", "ligand": {"name": "picolinate", "as_a_neutral_molecule": "C₆H₅NO₂", "SMILES_without_its_movable_protons,_and_with_its_donors_numbered": "[n:1]1ccccc1C([O-:2])=[O:3]"}, "about": "An equilibrium in water at 25 °C and infinite dilution, of the sort that decides what wet etches, cleans and polishes dissolve and keep in solution. A complex here has one central atom, and is given in its lowest form found, with whatever number of bound waters that has. Ions and ligands are crossed to fill series, so many of these species would really precipitate, polymerise or react further, or form too slowly to be seen, and none of that is considered.", "series": ["Exchange of hydroxide, oxide or water for C₆H₅NO₂, to give M(IV) with 1 × picolinate, at a net charge of +2", "Exchange of hydroxide, oxide or water for L, with a charge of 0, to give Zr(IV) with 1 × L, at a net charge of +2", "Exchange of hydroxide, oxide or water for C₆H₅NO₂, to give Zr(IV) with n × picolinate, at a net charge of +2", "Exchange of hydroxide, oxide or water for C₆H₅NO₂, to give Zr(IV) with 1 × picolinate, at a net charge of q"], "method": {"solvent": "There are two models of the water, both inside a continuum. The fuller one gives each solute 12 explicit outer waters, beyond any that are bound to its centre. The other has no outer waters. The continuum has no hydrogen bonds, and hydrates small or highly charged ions too weakly, so without outer waters a reaction that neutralises charge is often too favourable by many powers of ten.", "structures": "The learned potential OrbMol-v2, with a cheap continuum and corrections from DFT, searched the number of bound waters, the donors, the protons' places, the shape and the conformation. The lowest forms were then relaxed in B3LYP-D4 by PySCF, in C-PCM water with SMD's radii, with def2-SVP on H to F, def2-TZVP on heavier atoms (less the main groups' f functions), and diffuse functions on N, chalcogens and halogens. They were ranked by their free energy in ωB97M-V, the main method, less 8 kJ/mol for each bound water, which is our estimate of its gain from outer waters. The lowest was given outer waters, as were any close second and any likely form with one or two more bound waters, which may last only among outer ones. The lowest of those was then taken, by that method and the potential's vibrations, or by DFT's own where those were in doubt. It's used in every method. The model with no outer waters uses the form from which that cluster was begun, which needn't be its own lowest. Except under its clusters, a species is described below as it is with no outer waters.", "outer_waters": "The learned potential searched about 250 arrangements of the outer waters on that form, and B3LYP-D4 relaxed the whole of the likeliest cluster in which the solute keeps its protons and ligands. Its vibrations are from one-sided differences of DFT's forces, less the potential's estimate of their anharmonic error. A solute X has the chemical potential of X(H₂O)₁₂, less that of (H₂O)₁₂ at a twelfth of the liquid's concentration. One minimum so stands for the liquid's many arrangements. Bound waters may come off as it relaxes, which leaves more than 12 outer ones, and those further ones are subtracted at water's own chemical potential. The solute's conformation isn't searched again among the waters, so it may keep an inner hydrogen bond that they would really open. A free ligand, or an ion with only water's ligands, usually has the mean of two or three independent searches. Any CCSD(T) value with outer waters is ωB97M-V's, plus what CCSD(T) changes in the reaction without them, in which each proton is for this counted as H₃O⁺ less H₂O. There is none if a species has another form among the waters.", "free_energies": "All methods share the terms for nuclear motion: a rigid rotor with B3LYP-D4's unscaled harmonic vibrations, from differences of its forces, with Grimme's free-rotor entropy for modes under about 100 cm⁻¹. Small imaginary wavenumbers, which waters' nearly free turns often give, count as real. The terms include the spin's multiplicity and the symmetry number, which for a complex and its clusters is that of its donors on the nearest ideal polyhedron, halved if it's chiral and its ligand isn't. A linear complex has the whole molecule's, if that is larger. Other forms, conformers and orbital degeneracy aren't counted. Solutes are at 1 mol/L, and water is the pure liquid.", "stand_ins": "So it searched again, with a closed-shell element standing in for the centre, for the outer waters of [Zr(OH)₂(H₂O)₆]²⁺, and for the outer waters of [Zr(C₆H₄NO₂)(OH)(H₂O)₅]²⁺. DFT relaxed both results with the real element, and the second was taken if it was clearly lower or a new form.", "energies": "Final energies are single points by PySCF, in the def2-TZVPD basis with density fitting, in SMD's continuum of water at 25 °C, with SMD18's radii for Br and I and at least 2 Å for each metal. Elements past Kr have def2's scalar-relativistic core potentials, and there is no other relativity, no spin–orbit coupling and no counterpoise correction. The second continuum is C-PCM, with 1.2 times the van der Waals radii (1.32 Å for H, and at least 2.4 Å for metals) and no surface tensions. The values in a vacuum are on the same structures. There most ions with two or more negative charges don't bind their last electrons, which only the basis holds in. ", "water": "With outer waters, a water molecule's chemical potential is the step from (H₂O)₁₂ to (H₂O)₁₃, by the means of about 16 searches of each. Without them, it's that of one molecule in the continuum, at 55.34 mol/L.", "properties": "Charges, spins and Wiberg's bond orders are of ωB97M-V's orbitals in SMD, in intrinsic atomic orbitals that are built on the free atoms' Hartree–Fock orbitals. The frontier levels are that calculation's too, where the lowest empty one is often a diffuse state, and the dipole is about the centre of mass.", "tests": "Of 464 species that were searched again with twice the starts, 13 came out over 14 kJ/mol lower with outer waters, which is 2.5 powers of ten in a constant, and 13 as much higher. The largest fall was 25 kJ/mol. Of 925 searches of outer waters on ions that had several, 1 ended over 25 kJ/mol above their middle one, or the lower of two. Such a stray is left out, but wouldn't be noticed in a complex with a ligand, which nearly always has only one. In 189 reactions with no outer waters, ωB97M-V/def2-QZVPPD was 2.9 kJ/mol from the main method on average (4.2% of their free energies' mean size). In 189 reactions with no outer waters, ωB97M-V by Psi4 was 0.9 kJ/mol from the main method on average (1.3% of their free energies' mean size).", "runs": "The runs below include those on rival forms, whose warnings needn't apply to the forms that are used."}, "results": [{"model": "with 12 outer waters", "equation": "[Zr(OH)₂(H₂O)₆]²⁺ + C₆H₅NO₂ ⇌ [Zr(C₆H₄NO₂)(OH)(H₂O)₅]²⁺ + 2 H₂O", "known_error": "We found too few measured constants of this sort to check it. As a rough guide, this is the check of our binding constants. Against 553 binding constants that were measured, or follow from measured constants, ωB97M-V's values with 12 outer waters were 2.5 powers of ten off on average (50% of their mean size), with a mean error of +1.8.", "scatter": "Independent searches of one solute's outer waters scatter by about 6 kJ/mol, which here is a standard deviation of about 1.4 in the value.", "log₁₀ K of exchange": {"ωB97M-V": 4.3, "PBE0-D3(BJ)": 5.9, "r²SCAN-D4": 3.7}, "agreement": "The 3 methods agree in sign, and span 2.2, or 51% of ωB97M-V's value. They share the structures and the model of the water, whose errors aren't in that spread."}, {"model": "with no outer waters", "equation": "[Zr(OH)₂(H₂O)₆]²⁺ + C₆H₅NO₂ ⇌ [Zr(C₆H₄NO₂)(OH)(H₂O)₅]²⁺ + 2 H₂O", "known_error": "We found too few measured constants of this sort to check it. As a rough guide, this is the check of our binding constants. Against 553 binding constants that were measured, or follow from measured constants, ωB97M-V's values with no outer waters were 9.3 powers of ten off on average (185% of their mean size), with a mean error of +9.3.", "log₁₀ K of exchange": {"ωB97M-V": 5.8, "PBE0-D3(BJ)": 6.0, "r²SCAN-D4": 4.3, "LC-ωPBE-D3(BJ)": 6.6}, "agreement": "The 4 methods agree in sign, and span 2.3, or 40% of ωB97M-V's value. They share the structures and the model of the water, whose errors aren't in that spread.", "in_another_continuum": {"ωB97M-V in C-PCM": 7.2}}], "free_energy's_parts_kJ_per_mol": {"ωB97M-V energy in a vacuum": -102.0, "ωB97M-V SMD solvation": 74.1, "B3LYP-D4 nuclear motion, with spin and symmetry": -5.3, "total with no outer waters": -33.3, "ωB97M-V change to the model with outer waters": 8.7, "total with 12 outer waters": -24.6}, "second_search": {"about": "The species were searched again, with twice the starts and other random numbers, and their outer waters once more. The record's other values are the first search's.", "equation": "[Zr(OH)₂(H₂O)₆]²⁺ + C₆H₅NO₂ ⇌ [Zr(C₆H₄NO₂)(OH)(H₂O)₄]²⁺ + 3 H₂O", "ωB97M-V's log₁₀ K of exchange": {"with 12 outer waters": 5.6, "with no outer waters": 7.8}, "ωB97M-V_free_energy_above_the_first_search's_form_with_no_outer_waters_kJ_per_mol": {"[Zr(OH)₂(H₂O)₆]²⁺": -1.1, "C₆H₅NO₂": -0.3, "[Zr(C₆H₄NO₂)(OH)(H₂O)₅]²⁺": -12.8}}, "species": [{"species": "[Zr(OH)₂(H₂O)₆]²⁺", "spin": "singlet", "coordination_number": 8, "shape": "dodecahedral", "bonds_to_the_centre": [{"donor": "OH", "B3LYP-D4_lengths_Å": [1.996, 2.001], "ωB97M-V_bond_orders": [0.89, 0.87]}, {"donor": "H₂O", "B3LYP-D4_lengths_Å": [2.3, 2.323, 2.332, 2.338, 2.381, 2.392], "ωB97M-V_bond_orders": [0.33, 0.32, 0.32, 0.32, 0.28, 0.27]}], "ωB97M-V_charges_e": {"Zr": 1.77, "H₂O, on average": 0.18, "OH, on average": -0.44}, "most_positive_proton": {"on": "O", "ωB97M-V_charge_e": 0.444, "B3LYP-D4_bond_length_Å": 0.972}, "ωB97M-V_levels_eV": {"highest filled": -11.054, "lowest empty": 0.344}, "ωB97M-V_dipole_D": 14.17, "ωB97M-V_SMD_solvation_energy_kJ_per_mol": -979.8, "B3LYP-D4_zero_point_energy_kJ_per_mol": 458.8, "symmetry_number": 1.0, "searched": {"relaxations by the learned potential": 264, "constitutions ranked by DFT": 17, "forms that DFT began to relax": 6}, "other_forms": [{"form": "[Zr(OH)₂(H₂O)₅]²⁺", "spin": "singlet", "shape": "pentagonal bipyramidal", "donors": {"H₂O": 5, "OH": 2}, "free_energy_above_it_with_no_outer_waters_kJ_per_mol": {"ωB97M-V": -6.2, "PBE0-D3(BJ)": -12.3, "r²SCAN-D4": -5.9, "LC-ωPBE-D3(BJ)": -12.0}}, {"form": "[Zr(OH)₂(H₂O)₄]²⁺", "spin": "singlet", "shape": "octahedral", "donors": {"H₂O": 4, "OH": 2}, "free_energy_above_it_with_no_outer_waters_kJ_per_mol": {"ωB97M-V": -8.0, "PBE0-D3(BJ)": -19.2, "r²SCAN-D4": -4.3, "LC-ωPBE-D3(BJ)": -20.5}}], "forms_compared_with_outer_waters": {"about": "Each is from its own search, and as DFT left it. Their free energies are by ωB97M-V and the learned potential's vibrations, and are unsure by about 10 kJ/mol. ", "forms": [{"form": "[Zr(OH)₂(H₂O)₆]²⁺", "spin": "singlet", "shape": "dodecahedral", "donors": {"H₂O": 6, "OH": 2}, "free_energy_kJ_per_mol": 0}, {"form": "[Zr(OH)₂(H₂O)₅]²⁺", "spin": "singlet", "shape": "capped trigonal prismatic", "donors": {"H₂O": 5, "OH": 2}, "free_energy_kJ_per_mol": 5}]}, "its_clusters_with_outer_waters": [{"hydrogen_bonds_given_to_the_outer_waters": 10, "hydrogen_bonds_taken_from_them": 3, "ωB97M-V_charge_on_them_e": 0.53, "B3LYP-D4_bonds_to_the_centre_Å": {"OH": [2.053, 2.084], "H₂O": [2.242, 2.257, 2.299, 2.326, 2.329, 2.366]}, "ωB97M-V_chemical_potential_less_that_with_no_outer_waters_kJ_per_mol": -45.2}, {"hydrogen_bonds_given_to_the_outer_waters": 12, "hydrogen_bonds_taken_from_them": 3, "ωB97M-V_charge_on_them_e": 0.61, "B3LYP-D4_bonds_to_the_centre_Å": {"OH": [2.061, 2.082], "H₂O": [2.25, 2.255, 2.301, 2.322, 2.337, 2.343]}, "ωB97M-V_chemical_potential_less_that_with_no_outer_waters_kJ_per_mol": -49.7}]}, {"species": "C₆H₅NO₂", "spin": "singlet", "the_ligands'_movable_protons_are_on": {"ring N": 1}, "most_positive_proton": {"on": "N", "ωB97M-V_charge_e": 0.381, "B3LYP-D4_bond_length_Å": 1.028}, "ωB97M-V_most_negative_donor's_charge_e": -0.73, "ωB97M-V_levels_eV": {"highest filled": -10.221, "lowest empty": -0.222}, "ωB97M-V_dipole_D": 16.2, "ωB97M-V_SMD_solvation_energy_kJ_per_mol": -129.1, "B3LYP-D4_zero_point_energy_kJ_per_mol": 273.9, "symmetry_number": 1, "searched": {"relaxations by the learned potential": 352, "constitutions ranked by DFT": 4, "forms that DFT began to relax": 4}, "its_clusters_with_outer_waters": [{"hydrogen_bonds_given_to_the_outer_waters": 1, "hydrogen_bonds_taken_from_them": 3, "ωB97M-V_charge_on_them_e": -0.12, "ωB97M-V_chemical_potential_less_that_with_no_outer_waters_kJ_per_mol": 2.3}, {"hydrogen_bonds_given_to_the_outer_waters": 1, "hydrogen_bonds_taken_from_them": 4, "ωB97M-V_charge_on_them_e": -0.17, "ωB97M-V_chemical_potential_less_that_with_no_outer_waters_kJ_per_mol": 5.0}, {"hydrogen_bonds_given_to_the_outer_waters": 1, "hydrogen_bonds_taken_from_them": 3, "ωB97M-V_charge_on_them_e": -0.11, "ωB97M-V_chemical_potential_less_that_with_no_outer_waters_kJ_per_mol": -0.5}]}, {"species": "[Zr(C₆H₄NO₂)(OH)(H₂O)₅]²⁺", "spin": "singlet", "coordination_number": 8, "shape": "dodecahedral", "bonds_to_the_centre": [{"donor": "carboxyl O of C₆H₄NO₂", "B3LYP-D4_lengths_Å": [2.111], "ωB97M-V_bond_orders": [0.57]}, {"donor": "ring N of C₆H₄NO₂", "B3LYP-D4_lengths_Å": [2.422], "ωB97M-V_bond_orders": [0.36]}, {"donor": "OH", "B3LYP-D4_lengths_Å": [1.979], "ωB97M-V_bond_orders": [0.94]}, {"donor": "H₂O", "B3LYP-D4_lengths_Å": [2.281, 2.289, 2.299, 2.308, 2.357], "ωB97M-V_bond_orders": [0.36, 0.34, 0.34, 0.34, 0.29]}], "ωB97M-V_charges_e": {"Zr": 1.76, "C₆H₄NO₂": -0.39, "H₂O, on average": 0.2, "OH": -0.4}, "most_positive_proton": {"on": "O", "ωB97M-V_charge_e": 0.445, "B3LYP-D4_bond_length_Å": 0.972}, "ωB97M-V_levels_eV": {"highest filled": -10.157, "lowest empty": -0.133}, "ωB97M-V_dipole_D": 25.11, "ωB97M-V_SMD_solvation_energy_kJ_per_mol": -973.2, "B3LYP-D4_zero_point_energy_kJ_per_mol": 610.3, "symmetry_number": 0.5, "searched": {"relaxations by the learned potential": 220, "constitutions ranked by DFT": 32, "forms that DFT began to relax": 9}, "other_forms": [{"form": "[Zr(C₆H₄NO₂)(OH)(H₂O)₄]²⁺", "spin": "singlet", "shape": "pentagonal bipyramidal", "donors": {"ring N of C₆H₄NO₂": 1, "carboxyl O of C₆H₄NO₂": 1, "H₂O": 4, "OH": 1}, "free_energy_above_it_with_no_outer_waters_kJ_per_mol": {"ωB97M-V": -9.2, "PBE0-D3(BJ)": -15.6, "r²SCAN-D4": -8.1, "LC-ωPBE-D3(BJ)": -15.6}}, {"form": "[Zr(C₆H₅NO₂)(OH)₂(H₂O)₄]²⁺", "spin": "singlet", "shape": "capped octahedral", "donors": {"carboxyl O of C₆H₅NO₂": 1, "OH": 2, "H₂O": 4}, "the_ligands'_movable_protons_are_on": {"ring N": 1}, "free_energy_above_it_with_no_outer_waters_kJ_per_mol": {"ωB97M-V": 17.7, "PBE0-D3(BJ)": 8.8, "r²SCAN-D4": 8.6, "LC-ωPBE-D3(BJ)": 15.2}}], "B3LYP-D4_harmonic_wavenumbers_cm⁻¹": "23 51 78 96 121 139 148 157 174 181 186 195 200 212 214 222 231 234 250 262 270 278 289 294 302 308 320 326 339 373 378 423 435 443 449 462 467 519 550 596 602 628 647 654 702 709 717 725 782 847 870 938 1017 1041 1051 1071 1111 1153 1195 1298 1329 1374 1472 1507 1563 1569 1572 1604 1626 1628 1658 1694 3208 3223 3231 3244 3732 3734 3737 3738 3741 3812 3814 3814 3818 3820 3820", "B3LYP-D4_atoms_Å": "Zr 0.000 0.000 0.000; N 0.254 -1.960 1.400; C 1.092 -2.986 1.201; C 1.200 -4.043 2.108; C 0.414 -4.033 3.259; C -0.459 -2.963 3.466; C -0.507 -1.951 2.512; C -1.407 -0.756 2.647; O -1.293 0.089 1.667; O -2.168 -0.611 3.599; H 1.692 -2.959 0.293; H 1.897 -4.856 1.901; H 0.480 -4.844 3.988; H -1.096 -2.901 4.349; O -0.972 -1.754 -1.126; O -2.124 0.695 -0.748; O 1.671 -1.149 -1.061; O 0.304 0.963 -2.046; O 1.668 0.542 0.917; O -0.274 2.269 0.320; H -0.541 -2.617 -1.242; H -1.478 -1.587 -1.938; H -2.361 0.604 -1.686; H -2.876 0.354 -0.236; H 2.555 -0.748 -1.028; H 1.558 -1.530 -1.947; H 0.477 0.416 -2.830; H -0.246 1.709 -2.337; H 1.726 1.293 1.526; H -1.066 2.653 -0.093; H 0.472 2.848 0.091", "forms_compared_with_outer_waters": {"about": "Each is from its own search, and as DFT left it. Their free energies are by ωB97M-V and the learned potential's vibrations, and are unsure by about 10 kJ/mol. ", "forms": [{"form": "[Zr(C₆H₄NO₂)(OH)(H₂O)₅]²⁺", "spin": "singlet", "shape": "square antiprismatic", "donors": {"ring N of C₆H₄NO₂": 1, "carboxyl O of C₆H₄NO₂": 1, "H₂O": 5, "OH": 1}, "free_energy_kJ_per_mol": 0}, {"form": "[Zr(C₆H₄NO₂)(OH)(H₂O)₄]²⁺", "spin": "singlet", "shape": "capped trigonal prismatic", "donors": {"ring N of C₆H₄NO₂": 1, "carboxyl O of C₆H₄NO₂": 1, "H₂O": 4, "OH": 1}, "free_energy_kJ_per_mol": 12}]}, "its_clusters_with_outer_waters": [{"hydrogen_bonds_given_to_the_outer_waters": 9, "hydrogen_bonds_taken_from_them": 4, "ωB97M-V_charge_on_them_e": 0.49, "B3LYP-D4_bonds_to_the_centre_Å": {"carboxyl O of C₆H₄NO₂": [2.162], "ring N of C₆H₄NO₂": [2.425], "OH": [2.004], "H₂O": [2.236, 2.282, 2.297, 2.299, 2.299]}, "ωB97M-V_chemical_potential_less_that_with_no_outer_waters_kJ_per_mol": -54.5}], "the_first_cluster's_B3LYP-D4_atoms_Å": "Zr 0.000 0.000 0.000; N 0.132 -2.025 1.328; C 0.828 -3.125 1.015; C 0.843 -4.255 1.835; C 0.104 -4.244 3.018; C -0.630 -3.100 3.340; C -0.587 -2.017 2.468; C -1.349 -0.747 2.710; O -1.170 0.152 1.811; O -2.087 -0.612 3.696; H 1.387 -3.110 0.081; H 1.428 -5.126 1.537; H 0.095 -5.113 3.679; H -1.231 -3.038 4.247; O -0.667 -1.720 -1.372; O -2.223 0.186 -0.556; O 1.890 -0.930 -0.878; O 0.289 0.912 -2.021; O 1.562 0.645 1.078; O -0.469 2.238 0.214; H -0.038 -2.324 -1.820; H -1.433 -2.247 -1.030; H -2.433 0.296 -1.497; H -2.889 0.719 -0.039; H 2.653 -1.034 -0.291; H 1.915 -1.638 -1.574; H 0.557 0.338 -2.784; H -0.440 1.486 -2.384; H 1.485 1.347 1.761; H -1.241 2.647 -0.254; H 0.303 2.858 0.099; O -1.208 3.274 2.757; H -1.033 2.890 1.869; H -1.359 4.218 2.596; O -1.759 2.250 -3.114; H -2.212 2.721 -2.372; H -1.552 2.927 -3.777; O -4.051 1.633 0.733; H -4.971 1.360 0.600; H -3.906 1.678 1.722; O 3.504 1.903 -0.385; H 3.513 1.544 -1.285; H 2.854 1.338 0.107; O -2.111 -0.273 -4.266; H -2.439 -0.887 -3.590; H -2.118 0.609 -3.831; O -3.481 1.793 3.350; H -2.716 2.404 3.235; H -3.048 0.928 3.540; O 1.428 -2.673 -2.811; H 1.230 -2.054 -3.556; H 1.892 -3.442 -3.173; O 1.676 3.845 0.112; H 2.421 3.279 -0.216; H 1.712 4.674 -0.387; O 1.612 2.885 2.803; H 1.741 3.408 1.985; H 0.670 3.041 3.018; O -2.703 3.375 -0.839; H -2.837 4.322 -0.686; H -3.344 2.895 -0.259; O -2.854 -2.687 -0.156; H -3.070 -1.742 -0.058; H -3.581 -3.056 -0.680; O 0.600 -0.586 -4.284; H 0.994 -0.171 -5.066; H -0.384 -0.535 -4.406"}], "run_times": ["a search by a learned potential (OrbMol-v2, with a cheap continuum), with single points by B3LYP-D4 in C-PCM water in PySCF, 3 runs (3 to 26 atoms): 18 to 331 s each on 8 vCPUs (AMD EPYC).", "relaxation of the likeliest forms by B3LYP-D4 in C-PCM water, in PySCF, 4 runs (20 to 26 atoms): 245 to 648 s each on 8 vCPUs (AMD EPYC, Intel Xeon).", "a search by a learned potential (OrbMol-v2, with a cheap continuum), with single points and forces by B3LYP-D4 in C-PCM water in PySCF, 2 runs (14 to 26 atoms): 185 to 395 s each on 8 vCPUs (AMD EPYC).", "relaxation of the likeliest forms by B3LYP-D4 in C-PCM water, in PySCF, 5 runs (3 to 14 atoms): 17 to 161 s each on 4 vCPUs (AMD EPYC).", "vibrations by B3LYP-D4 in C-PCM water, in PySCF, 3 runs (3 to 14 atoms): 5 to 304 s each on 4 vCPUs (AMD EPYC, Intel Xeon).", "def2-TZVPD single points in PySCF, in four functionals in SMD water, and in ωB97M-V also in C-PCM and a vacuum, 14 runs (3 to 23 atoms): 11 to 775 s each on 4 vCPUs (AMD EPYC, Intel Xeon).", "vibrations by B3LYP-D4 in C-PCM water, in PySCF, 14 runs (17 to 31 atoms): 213 to 2,122 s each on 16 vCPUs (AMD EPYC, Intel Xeon).", "a search of outer waters by a learned potential (OrbMol-v2, with a cheap continuum), 14 runs (50 to 67 atoms): 551 to 2,243 s each on 32 vCPUs (AMD EPYC, Intel Xeon).", "relaxation with outer waters by B3LYP-D4 in C-PCM water, in PySCF, 16 runs (50 to 59 atoms): 646 to 1,920 s each on 16 vCPUs (AMD EPYC, Intel Xeon).", "a search of outer waters by a learned potential (OrbMol-v2, with a cheap continuum), with a closed-shell stand-in for the centre, 10 runs (53 to 67 atoms): 1,024 to 2,752 s each on 32 vCPUs (AMD EPYC, Intel Xeon).", "def2-TZVPD single points in PySCF, in three functionals in SMD water, 7 runs (59 to 67 atoms): 894 to 2,110 s each on 32 vCPUs (AMD EPYC).", "def2-TZVPD single points in PySCF, in three functionals in SMD water, 7 runs (50 to 56 atoms): 861 to 1,241 s each on 16 vCPUs (AMD EPYC, Intel Xeon).", "vibrations with outer waters by B3LYP-D4 in C-PCM water, in PySCF, 25 runs (50 to 67 atoms): 1,155 to 7,741 s each on 32 vCPUs (AMD EPYC, Intel Xeon).", "a search by a learned potential (OrbMol-v2, with a cheap continuum), with single points and forces by B3LYP-D4 in C-PCM water in PySCF, 5 runs (14 to 37 atoms): 122 to 1,634 s each on 16 vCPUs (AMD EPYC, Intel Xeon).", "relaxation of the likeliest forms by B3LYP-D4 in C-PCM water, in PySCF, 2 runs (34 atoms): 1,281 to 1,322 s each on 16 vCPUs (AMD EPYC).", "def2-TZVPD single points in PySCF, in four functionals in SMD water, and in ωB97M-V also in C-PCM and a vacuum, 8 runs (28 to 31 atoms): 770 to 1,752 s each on 8 vCPUs (AMD EPYC, Intel Xeon).", "relaxation with outer waters by B3LYP-D4 in C-PCM water, in PySCF, 8 runs (64 to 67 atoms): 866 to 3,264 s each on 32 vCPUs (AMD EPYC, Intel Xeon).", "a search by a learned potential (OrbMol-v2, with a cheap continuum), with single points by B3LYP-D4 in C-PCM water in PySCF (26 atoms): 344 s on 16 vCPUs (AMD EPYC)."]}